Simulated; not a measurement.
{"formula": "Ca3Y3ScSe8", "space_group": "R-3m", "property": "optical response and colour of a metal", "method": {"name": "r²SCAN+rVV10", "program": "dft", "known_error": "In our tests on 21 metals, its reflectance near 633 nm missed the measured one by 4 percentage points in the median, but by 19 to 28 in copper, TiN and AuAl₂, and in an earlier test by 38 in VN."}, "notes": ["The spectrum is that of independent particles, without local fields or spin–orbit coupling. The free electrons' damping isn't calculated, but taken as 0.1 eV. The transitions between bands are smeared by 0.1 eV, and their lifetimes, which would smooth peaks and dips, are left out.", "A reflectance is a flat surface's at normal incidence, and the colour is that of its mirror reflection in daylight. They and ε are means over polarisations. The film is free-standing and has that mean ε, and the sunlight is AM1.5G. The sphere is far smaller than the wavelength, and a value for a range is a mean over photon energy.", "The lowest plasmon is taken as the first energy at which ε₁ rises through zero with an ε₂ under 2, or under 5 if that zero is sharp. The strongest peak of energy loss can lie far higher."], "values": {"unscreened_plasma_energy_of_free_electrons_eV": 3.18, "least_unscreened_plasma_energy_over_polarisations_eV": 2.91, "polarisation_of_plasmon_and_onset": "across c", "lowest_plasmon_eV": 1.41, "interband_onset_eV": null, "width_of_clear_window_above_plasmon_eV": 1.68, "reflectance_percent": {"450 nm": 18, "550 nm": 14, "633 nm": 11, "650 nm": 10}, "permittivity_at_633_nm": {"ε1": 3.8, "ε2": 0.67}, "interband_ε2": {"0.5 eV": 6.5, "0.75 eV": 1.3, "1 eV": 0.9, "1.25 eV": 0.32, "1.5 eV": 0.29, "2 eV": 0.55, "3 eV": 0.59, "5 eV": 6.9}, "colour_CIELAB": {"L*": 44, "a*": -1, "b*": -10, "C*": 10}, "sunlight_absorbed_by_an_opaque_piece_percent": 69, "daylight_through_a_10_nm_film_percent": 88, "width_of_hyperbolic_range_eV": 0.07, "absorption_of_a_small_sphere_in_water_um2_per_um3": {"400 to 700 nm": 2.3, "700 to 1350 nm": 20}, "mean_interband_ε2_from_800_to_2500_nm": 1.3}, "structure": {"cell": {"a": 8.091, "c": 20.277}, "sites": [["Ca", "9d", 0.5, 0, 0.5], ["Y", "9e", 0.5, 0, 0], ["Sc", "3a", 0, 0, 0], ["Se", "6c", 0, 0, 0.2512], ["Se", "18h", 0.1619, 0.8381, 0.0788]], "relaxed_in": "r²SCAN+rVV10", "starting_structure": "a calculated one from the Alexandria database"}, "ground_state": {"method": "r²SCAN+rVV10", "program": "dft", "energy_above_hull_meV_per_atom": 21, "magnetic_order": "none"}, "notes_on_the_results": {"notes": ["The free electrons' plasma energy is 3.18 eV (3.3 across c and 2.9 along c). The plasmon is given for light polarised across c, where the crystal conducts best. With the transitions between bands, the lowest plasmon lies at 1.41 eV, where that polarisation's ε₁ rises through zero and ε₂, with the free electrons' part, is 0.49. By axis, the lowest plasmons are: 1.41 eV across c and 1.20 eV along c.", "Up to 8 eV, the mean ε₂ of the transitions between bands has local peaks of 0.76 at 2.3 eV, 5.3 at 3.5 eV, 7.9 at 5.3 eV and 8.2 at 6.5 eV. For light polarised across c, the ε₂ of the transitions between bands is already over 1 at 0.3 eV, the lowest energy that is looked at, so no onset is given. But it falls under 1 higher up. Counting only energies below 5 eV, it stays there longest from 0.88 eV, and that stretch ends at 3.09 eV. It stays under 1 from the plasmon up to 3.09 eV, which is a clear window of 1.68 eV.", "At 633 nm, depending on the polarisation, it reflects 10% across c and 13% along c, a contrast of 3 points.", "Between 0.5 and 5 eV, a small sphere of it in water absorbs with its most prominent peak at 1.16 eV, where its cross-section for each volume is 73 μm² per μm³ and ε is −3.3 + 1.2i for the polarisation that absorbs most. The sphere's plasmon needs ε₁ near −3.5 and a small ε₂.", "From 1.28 eV to 1.35 eV the crystal is hyperbolic: ε₁ is negative for one polarisation and positive for another, and in both larger in size than ε₂. The loss matters least at 1.32 eV, where ε is −1.0 + 0.63i across c and 1.4 + 0.82i along c. Its lower end is set by the positive ε₁, and just beyond it ε is 0.82 + 0.83i along c. Its upper end is set by the negative ε₁, and just beyond it ε is −0.52 + 0.56i across c.", "The remaining notes are on the crystal's structure and ground state.", "The ground state's Fermi level lies about 0.9 eV above a gap of about 1.6 eV, with 2 electrons between them for every 15 atoms."]}, "run_times": {"this_property": ["r²SCAN+rVV10 single point with independent-particle optics (15 atoms, 196 k-points, 244 bands, k·p interpolation between the k-points): 56 s on 16 vCPUs (AMD EPYC)."]}}